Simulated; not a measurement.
{"formula": "RbPbGaSe3", "space_group": "Cmcm", "property": "Bader charges", "method": {"name": "r²SCAN+rVV10, with Bader's analysis of the density", "program": "our DFT code", "known_error": "In our tests on over 100 crystals, our DFT code's and VASP's mean charges of an element differed by 0.01 e in the median, and by about 0.3 e at most, in perchlorates, where our DFT code's match a calculation with all the electrons."}, "notes": ["A Bader charge is not an oxidation state: in a salt it's usually smaller, and in an alloy it also counts how the atoms share the space.", "Our own script averages the atoms' charges, and gives any maximum of the density on a bond between two like atoms of a non-metal or metalloid to those atoms.", "The values leave out spin–orbit coupling."], "caution": "The crystal's structure or ground state is in some doubt; see the notes after the results.", "structure": {"cell": {"a": 4.162, "b": 15.09, "c": 11.758}, "sites": [["Rb", "4c", 0, 0.2659, 0.25], ["Pb", "4a", 0, 0, 0], ["Ga", "4c", 0, 0.5519, 0.25], ["Se", "4c", 0, 0.9501, 0.25], ["Se", "8f", 0, 0.3653, 0.5793]], "relaxed_in": "r²SCAN+rVV10", "starting_structure": "a calculated one from the Open Quantum Materials Database"}, "values": {"mean_charges_e": {"Rb": 0.82, "Pb": 0.97, "Ga": 1.0, "Se": -0.93}, "mean_basin_volumes_Å3": {"Rb": 29.3, "Pb": 25.2, "Ga": 14.9, "Se": 38.4}}, "ground_state": {"method": "r²SCAN+rVV10", "program": "our DFT code", "energy_above_hull_meV_per_atom": 74, "magnetic_order": "none"}, "notes_on_the_results": {"notes": ["The remaining notes are on the crystal's structure and ground state.", "Spin–orbit coupling narrows the gap in r²SCAN+rVV10 little, if at all. In our tests on such compounds of Pb, Bi or Po, that gap was typically 20 to 30% narrower than HSE06's, which may itself be too wide."]}, "run_times": {"this_property": ["Our DFT code, r²SCAN+rVV10 single point with Bader charges (12 atoms, 120 k-points): 17 s on 4 vCPUs (AMD EPYC)."]}}